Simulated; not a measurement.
{"formula": "ScTi2S4", "space_group": "C2/m", "property": "electric field gradients and quadrupole couplings", "method": {"name": "r²SCAN", "program": "dft", "known_error": "In our tests on 74 crystals, none a known magnet or with a U, 83 quadrupole couplings lay typically 10% from the measured ones, but small ones can be far off, and in four salts with nearly degenerate d orbitals Fe's Mössbauer splittings were mostly 1.6 to 3 times too large."}, "notes": ["The gradients are for atoms at rest. Vzz is the tensor's principal value of largest size. A coupling is the size of eQVzz/h, for the isotope's tabulated quadrupole moment Q (Stone, IAEA, INDC(NDS)-0833, 2021). A site's number counts its element's sites in the structure's order.", "The gradients are those of the magnetic state, whose order, uneven filling of the orbitals or slight distortion can give a site a gradient or an asymmetry that the structure's symmetry forbids. Where it makes a site's atoms differ, the largest is given. An NQR line leaves out the hyperfine field of that order, which would split it.", "The remaining notes are on the crystal's structure and ground state.", "Without a U, r²SCAN can turn an insulating sulfide or selenide with moments into a metal, as r²SCAN did GaV₄S₈ in our tests, though most such metals had no gap in HSE06 either.", "r²SCAN can give a metal moments that are too large, or that the real one lacks, and can choose the wrong order."], "caution": "Some of these results are doubtful; see the notes after them.", "values": {"sites": {"Sc": {"Vzz_1e21_V_per_m2": -3.39, "asymmetry": 0.12, "Vzz_axis": "at 49° to its shortest bond (to S)", "isotope": "45Sc", "quadrupole_coupling_size_MHz": 18.0, "highest_NQR_line_MHz": 3.86}, "Ti": {"Vzz_1e21_V_per_m2": -2.87, "asymmetry": 0.1, "isotope": "49Ti", "quadrupole_coupling_size_MHz": 17.1, "highest_NQR_line_MHz": 3.67}, "S1": {"Vzz_1e21_V_per_m2": 0.89, "asymmetry": 0.42, "isotope": "33S", "quadrupole_coupling_size_MHz": 1.5, "highest_NQR_line_MHz": 0.771}, "S2": {"Vzz_1e21_V_per_m2": -1.42, "asymmetry": 0.28, "isotope": "33S", "quadrupole_coupling_size_MHz": 2.38, "highest_NQR_line_MHz": 1.21}}}, "structure": {"cell": {"a": 13.409, "b": 3.496, "c": 6.08, "beta": 115.44}, "sites": [["Sc", "2a", 0, 0, 0], ["Ti", "4i", 0.2561, 0, 0.2884], ["S", "4i", 0.1227, 0, 0.4594], ["S", "4i", 0.3617, 0, 0.0185]], "relaxed_in": "r²SCAN", "starting_structure": "a calculated one from the Alexandria database"}, "ground_state": {"method": "r²SCAN", "program": "dft", "energy_above_hull_meV_per_atom": 49, "magnetic_order": "antiferromagnetic"}, "notes_on_the_results": {"notes": ["At Ti, S1 and S2, a coarser mesh of k-points may change the gradient by up to a quarter, or by 0.04 × 10²¹ V/m² where it is small.", "The remaining notes are on the crystal's structure and ground state.", "In its magnetic order, a distortion strains the crystal by up to 0.3% and shifts atoms by up to 0.03 Å, which is averaged out in the structure that is given."]}, "run_times": {"this_property": ["r²SCAN single point with electric field gradients, 2 runs (14 atoms, spin-polarised): 50 s (336 k-points) and 2.2 min (810 k-points) on 16 vCPUs (AMD EPYC)."]}}